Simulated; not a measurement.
{"material": "amorphous SiO₂/largely crystalline HfO₂ with an oxide layer of 75% Sn and 25% Sc", "family": "dipole layers between amorphous silica and largely crystalline hafnia", "design": {"dopant": "Sc", "codopant": "Sn", "share": 75}, "added_cations_1e14_per_cm2": {"Sc": 1.81, "Sn": 5.44}, "method": "Learned potentials made this structure. NEP89 quenched the two films, and PET-MAD relaxed them, and then, with every mass set to 25 u, melted the middle of the stack at 5000 K, held it at 3200 K for 4.5 ps, cooled it to 1400 K in 9 ps and then to 100 K, and relaxed it. r²SCAN at 500 eV (PAW, Γ point, dipole correction) then relaxed it for up to 12 steps, towards 0.12 eV/Å. Atoms tagged 0 stayed where the potentials put them, and those tagged 2 moved as one body. The undoped stacks' and crystalline oxides' values were calculated beforehand in the DFT code, with the same PAW files. A threshold shift is the vacuum step of a blank, which is the same stack with a layer of HfO₂, less this stack's.", "check_against_measurements": "This method missed its check: for six elements, differences between mean shifts were 0.32 V off, where 0.25 was allowed and predicting no change gives 0.44. That supports a large change's direction, and not its size. The other quantities are unchecked. Measured with Sc alone, in other stacks: −0.05 V for a whole film of its oxide, with fixed charge taken out (Adachi et al., ECS Transactions 11(4), 157, 2007). No measured shift was compared for Sn.", "limits": "There is no silicon channel, gate metal or fixed charge, and the layer was put at the interface by hand. The potentials have no explicit long-range electrostatics. PET-MAD's energies favour large dipoles more than r²SCAN's do, so it probably exaggerates differences between layers. The slab's free faces can set its gap. The melt's height is fixed by an assumed volume for each oxide, which the added thickness mostly repeats.", "note": "This is one small glass. Its step scatters from glass to glass by 0.6 to 1.2 V, depending on the layer, so only the mean of many is a prediction. A state's shares are as the DFT code divides it among the atoms, and another division would give other shares.", "zero_of_the_shifts": "The blank only adds HfO₂ to HfO₂, which should shift nothing, yet its vacuum step lies 0.26 ± 0.05 V from that of the stack with no layer, for an unknown cause. So the zero of these shifts is unsure by about that much, and those from the blank were mostly more negative than the measured ones. This layer's mean shift is negative from the blank and positive from the stack with no layer, so the calculation doesn't show which way it moves a threshold.", "threshold_shift_of_all_cells_V": {"mean": -0.063, "standard_error": 0.071, "cells": 120, "mean_from_the_stack_with_no_layer": 0.221}, "r2SCAN": {"vacuum_step_hafnia_less_silica_eV": -1.792, "slab_gap_eV": 2.11, "highest_filled_state_shares": {"O": 0.96, "Si": 0.02, "Hf": 0.0, "Sn": 0.01, "Sc": 0.01}, "lowest_empty_state_shares": {"O": 0.57, "Si": 0.02, "Hf": 0.03, "Sn": 0.37, "Sc": 0.01}, "threshold_shift_V": 0.525, "largest_force_left_eV_per_angstrom": 0.096, "dopants": {"Sc": {"effective_coordination_number": 5.31, "oxygen_bond_angstrom": 2.094, "share_of_its_oxygens_on_Si": 0.33, "share_of_its_oxygens_on_Hf": 0.58}, "Sn": {"effective_coordination_number": 4.98, "oxygen_bond_angstrom": 2.031, "share_of_its_oxygens_on_Si": 0.26, "share_of_its_oxygens_on_Hf": 0.61}}, "Si_O_Si_bridges": 44, "oxygens_on_one_Si": 9, "O_O_bonds": 0}, "structure_from_the_learned_potentials": {"cell_angstrom": [10.5, 10.5, 29.0], "elements": "O O Si O O O O O O Si Si O Si Si Si O O O Si O O O Si O O O Si Si O O Si O O O Si O Si O O Si O O O O O Si O Si O Si Si O O Si Si Si O O O O O Si O O O O Si Si O O O O Hf O O Hf Hf O O Hf O O O Hf O O O O O O O O O Hf O O O Hf Hf O O Hf O Hf O O Hf O Hf O Hf O O O Hf O Hf Hf O O O O O Hf Hf O Hf Hf Hf Hf O O O O O O Hf O O O O Hf O O O O Sn Sc Sn Sn O O O O Sn Sc O O O Sn Sn O O O O O O", "tags": "01111011100000101111101111100001011011100010001001100011011011101101010121122121111122211211222211222111122221212111122222112112111111221122222211111111111111111111111", "positions_angstrom": [[4.499, 5.243, 8.018], [2.077, 2.539, 9.554], [6.638, 4.166, 11.563], [9.09, 5.576, 16.75], [4.005, 1.264, 10.824], [5.368, 9.921, 7.848], [1.359, 2.262, 15.189], [9.591, 9.697, 11.726], [0.79, 8.552, 10.113], [0.792, 3.009, 8.669], [7.914, 2.068, 6.394], [8.447, 5.785, 8.528], [2.76, 0.124, 5.654], [0.438, 2.083, 5.884], [7.71, 6.581, 9.777], [2.792, 8.955, 5.241], [2.683, 8.453, 11.947], [8.667, 7.867, 10.058], [0.493, 5.828, 12.689], [6.337, 4.694, 13.163], [7.126, 8.748, 13.171], [0.823, 3.657, 5.499], [2.132, 9.311, 10.641], [6.288, 1.034, 9.832], [5.94, 0.304, 12.39], [8.087, 3.447, 11.303], [2.483, 1.73, 10.888], [3.788, 9.513, 8.042], [1.086, 4.467, 7.95], [6.609, 2.054, 5.389], [2.963, 7.455, 6.071], [2.088, 5.957, 12.374], [4.731, 3.863, 5.764], [5.826, 2.758, 11.9], [4.969, 5.806, 9.493], [4.02, 1.155, 5.236], [3.35, 6.887, 11.928], [10.23, 7.128, 12.061], [6.181, 6.917, 9.286], [8.201, 5.135, 7.071], [9.337, 1.757, 5.641], [6.716, 5.608, 6.502], [10.04, 1.823, 12.102], [8.079, 3.522, 7.098], [2.84, 0.066, 7.273], [6.01, 0.874, 8.264], [5.62, 4.56, 10.298], [5.057, 2.26, 5.922], [9.622, 5.495, 6.3], [9.667, 3.214, 11.316], [5.55, 1.345, 11.247], [3.342, 8.028, 7.548], [1.396, 0.926, 5.194], [5.08, 5.308, 6.489], [9.768, 0.38, 12.81], [5.7, 3.938, 14.506], [7.493, 1.018, 7.585], [1.679, 0.307, 11.071], [4.607, 6.887, 12.901], [1.676, 6.366, 6.088], [3.769, 6.471, 10.383], [6.905, 10.258, 13.574], [10.08, 3.082, 9.732], [4.261, 6.503, 5.691], [3.344, 9.442, 9.592], [10.422, 4.473, 12.005], [0.707, 5.04, 6.438], [9.924, 8.298, 10.988], [0.707, 1.94, 7.466], [2.247, 2.658, 12.178], [5.08, 1.998, 7.535], [8.366, 0.584, 13.627], [9.034, 4.777, 22.267], [5.567, 10.297, 20.109], [7.474, 7.792, 17.872], [3.782, 2.19, 23.373], [7.282, 2.191, 23.375], [2.115, 5.257, 16.576], [5.531, 6.139, 23.748], [0.43, 1.335, 19.726], [2.093, 10.34, 20.087], [5.561, 5.115, 20.185], [1.701, 9.997, 16.359], [8.985, 9.203, 18.28], [0.278, 8.914, 21.991], [9.035, 3.335, 23.797], [3.782, 8.913, 21.988], [3.5, 7.725, 17.911], [3.9, 2.634, 18.126], [3.786, 6.191, 21.789], [6.713, 2.92, 15.217], [0.296, 4.715, 18.381], [7.276, 8.912, 21.99], [9.026, 10.026, 22.274], [7.28, 6.193, 21.789], [9.027, 0.891, 23.747], [2.229, 5.06, 20.06], [2.004, 9.125, 18.338], [5.53, 10.029, 22.277], [7.286, 3.663, 21.981], [2.031, 3.332, 23.791], [8.943, 3.881, 18.073], [7.036, 10.399, 17.988], [2.18, 3.841, 18.39], [0.996, 2.198, 17.885], [0.282, 6.193, 21.788], [5.534, 4.779, 22.266], [5.531, 0.894, 23.754], [0.279, 7.436, 23.377], [8.806, 10.263, 20.046], [3.78, 7.437, 23.377], [4.051, 5.216, 18.107], [9.026, 8.581, 23.802], [5.557, 2.335, 20.072], [7.494, 1.31, 16.234], [1.92, 7.634, 19.806], [7.394, 6.492, 19.703], [0.28, 2.19, 23.371], [2.03, 6.137, 23.744], [3.784, 3.661, 21.979], [2.03, 0.89, 23.744], [0.278, 0.942, 21.788], [5.447, 7.636, 16.435], [7.223, 1.154, 19.685], [7.277, 7.437, 23.378], [4.204, 3.386, 14.335], [0.303, 1.078, 16.359], [2.03, 10.024, 22.272], [3.692, 6.531, 19.708], [3.838, 1.165, 19.684], [0.256, 10.306, 18.375], [9.211, 2.507, 16.547], [9.132, 2.306, 19.499], [7.768, 6.6, 14.56], [3.788, 0.942, 21.79], [2.03, 8.58, 23.8], [5.455, 8.932, 18.143], [7.034, 5.128, 18.04], [7.278, 0.943, 21.791], [0.282, 3.662, 21.977], [5.527, 8.584, 23.806], [2.034, 4.776, 22.266], [9.03, 6.139, 23.746], [5.533, 3.337, 23.792], [7.478, 5.878, 11.264], [5.52, 7.611, 19.635], [2.818, 2.11, 13.95], [0.238, 6.4, 19.672], [5.503, 3.793, 18.626], [0.407, 6.255, 16.152], [0.208, 5.817, 14.272], [3.84, 10.216, 18.188], [0.404, 10.414, 13.942], [3.407, 0.218, 13.928], [7.157, 6.39, 16.327], [6.658, 6.901, 12.994], [9.108, 7.635, 19.741], [2.132, 2.422, 20.024], [0.302, 7.732, 17.596], [3.798, 6.42, 16.266], [2.109, 9.394, 14.493], [6.394, 0.092, 15.087], [8.82, 5.033, 20.028], [2.34, 7.526, 15.185], [7.02, 2.52, 17.981], [9.066, 10.4, 16.478], [5.421, 5.198, 15.615]]}, "structure_after_r2SCAN": {"cell_angstrom": [10.5, 10.5, 29.0], "elements": "O O Si O O O O O O Si Si O Si Si Si O O O Si O O O Si O O O Si Si O O Si O O O Si O Si O O Si O O O O O Si O Si O Si Si O O Si Si Si O O O O O Si O O O O Si Si O O O O Hf O O Hf Hf O O Hf O O O Hf O O O O O O O O O Hf O O O Hf Hf O O Hf O Hf O O Hf O Hf O Hf O O O Hf O Hf Hf O O O O O Hf Hf O Hf Hf Hf Hf O O O O O O Hf O O O O Hf O O O O Sn Sc Sn Sn O O O O Sn Sc O O O Sn Sn O O O O O O", "tags": "01111011100000101111101111100001011011100010001001100011011011101101010121122121111122211211222211222111122221212111122222112112111111221122222211111111111111111111111", "positions_angstrom": [[4.499, 5.243, 8.018], [2.119, 2.59, 9.474], [6.621, 4.209, 11.451], [9.133, 5.667, 16.424], [4.014, 1.29, 10.698], [5.368, 9.921, 7.848], [1.326, 2.409, 14.898], [9.553, 9.797, 11.58], [0.782, 8.619, 10.027], [0.792, 3.009, 8.669], [7.914, 2.068, 6.394], [8.447, 5.785, 8.528], [2.76, 0.124, 5.654], [0.438, 2.083, 5.884], [7.705, 6.647, 9.698], [2.792, 8.955, 5.241], [2.607, 8.537, 11.952], [8.651, 7.943, 9.947], [0.458, 5.879, 12.515], [6.316, 4.776, 13.008], [7.13, 8.797, 12.852], [0.823, 3.657, 5.499], [2.102, 9.379, 10.581], [6.33, 1.04, 9.824], [5.848, 0.37, 12.367], [8.046, 3.483, 11.172], [2.508, 1.786, 10.794], [3.788, 9.513, 8.042], [1.086, 4.467, 7.95], [6.609, 2.054, 5.389], [2.963, 7.455, 6.071], [2.052, 5.989, 12.198], [4.731, 3.863, 5.764], [5.792, 2.809, 11.823], [4.964, 5.886, 9.445], [4.02, 1.155, 5.236], [3.313, 6.946, 11.892], [10.224, 7.232, 11.968], [6.178, 6.98, 9.205], [8.201, 5.135, 7.071], [9.337, 1.757, 5.641], [6.716, 5.608, 6.502], [9.986, 1.918, 12.074], [8.079, 3.522, 7.098], [2.84, 0.066, 7.273], [6.01, 0.874, 8.264], [5.577, 4.63, 10.25], [5.057, 2.26, 5.922], [9.622, 5.495, 6.3], [9.622, 3.258, 11.218], [5.533, 1.384, 11.186], [3.342, 8.028, 7.548], [1.396, 0.926, 5.194], [5.08, 5.308, 6.489], [9.725, 0.446, 12.692], [5.71, 3.97, 14.314], [7.493, 1.018, 7.585], [1.671, 0.38, 10.995], [4.506, 6.942, 12.955], [1.676, 6.366, 6.088], [3.821, 6.613, 10.366], [6.87, 10.237, 13.436], [10.049, 3.013, 9.671], [4.261, 6.503, 5.691], [3.36, 9.438, 9.598], [10.376, 4.565, 11.784], [0.707, 5.04, 6.438], [9.897, 8.382, 10.88], [0.707, 1.94, 7.466], [2.278, 2.767, 12.034], [5.08, 1.998, 7.535], [8.314, 0.612, 13.532], [9.131, 4.951, 21.887], [5.658, 10.477, 19.752], [7.563, 7.914, 17.484], [3.88, 2.364, 22.992], [7.38, 2.365, 22.994], [2.255, 5.325, 16.196], [5.629, 6.314, 23.367], [0.544, 1.468, 19.355], [2.202, 10.502, 19.705], [5.653, 5.277, 19.816], [1.813, 10.08, 16.015], [9.077, 9.318, 17.942], [0.376, 9.088, 21.611], [9.132, 3.509, 23.416], [3.879, 9.087, 21.608], [3.583, 7.841, 17.483], [4.0, 2.747, 17.739], [3.884, 6.365, 21.408], [6.708, 2.873, 14.902], [0.403, 4.859, 17.916], [7.374, 9.086, 21.609], [9.124, 10.2, 21.894], [7.378, 6.367, 21.408], [9.125, 1.065, 23.366], [2.287, 5.224, 19.674], [2.115, 9.258, 17.964], [5.627, 10.203, 21.897], [7.384, 3.837, 21.6], [2.129, 3.506, 23.41], [9.006, 3.98, 17.709], [7.145, 10.524, 17.664], [2.281, 3.954, 18.029], [1.119, 2.29, 17.535], [0.38, 6.368, 21.407], [5.632, 4.953, 21.885], [5.628, 1.068, 23.373], [0.376, 7.61, 22.997], [8.905, 10.411, 19.692], [3.878, 7.611, 22.997], [4.13, 5.338, 17.768], [9.124, 8.755, 23.421], [5.647, 2.505, 19.709], [7.58, 1.337, 15.911], [2.035, 7.786, 19.435], [7.48, 6.628, 19.335], [0.378, 2.364, 22.991], [2.127, 6.311, 23.363], [3.882, 3.835, 21.598], [2.128, 1.065, 23.364], [0.376, 1.116, 21.407], [5.533, 7.718, 16.011], [7.318, 1.303, 19.331], [7.374, 7.611, 22.998], [4.173, 3.518, 14.239], [0.372, 1.126, 16.04], [2.127, 10.198, 21.892], [3.791, 6.678, 19.326], [3.945, 1.297, 19.307], [0.346, 10.411, 18.028], [9.284, 2.546, 16.225], [9.243, 2.446, 19.149], [7.868, 6.713, 14.248], [3.886, 1.116, 21.41], [2.128, 8.754, 23.42], [5.551, 9.051, 17.669], [7.12, 5.234, 17.713], [7.375, 1.117, 21.41], [0.38, 3.836, 21.596], [5.625, 8.758, 23.426], [2.132, 4.95, 21.885], [9.128, 6.313, 23.365], [5.63, 3.511, 23.412], [7.473, 5.937, 11.166], [5.608, 7.769, 19.195], [2.852, 2.202, 13.786], [0.342, 6.539, 19.291], [5.58, 3.932, 18.255], [0.501, 6.283, 15.921], [0.199, 5.768, 14.087], [3.954, 10.332, 17.817], [0.395, 10.473, 13.767], [3.422, 0.324, 13.683], [7.248, 6.478, 16.004], [6.61, 6.954, 12.815], [9.188, 7.763, 19.391], [2.235, 2.585, 19.671], [0.39, 7.811, 17.28], [3.876, 6.522, 15.857], [2.148, 9.436, 14.134], [6.398, -0.034, 14.981], [8.94, 5.18, 19.643], [2.34, 7.592, 14.863], [7.118, 2.651, 17.631], [9.156, 10.426, 16.141], [5.541, 5.227, 15.425]]}, "run_times": ["melt and quench of 2 cells with the learned potential PET-MAD, 64 runs (167 atoms): 2,119 to 5,516 s each on 4 vCPUs (AMD EPYC, Intel Xeon).", "r²SCAN relaxation, 127 runs (167 atoms): 116 to 1,240 s each on 16 vCPUs (AMD EPYC, Intel Xeon).", "HSE06 single point, 4 runs (167 atoms): 439 to 842 s each on 16 vCPUs (AMD EPYC, Intel Xeon)."]}